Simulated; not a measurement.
{"formula": "BaCrUO6", "space_group": "C2", "property": "band gap", "method": {"name": "HSE06, without phonons or spin–orbit coupling, but for the values that name the coupling", "program": "dft", "known_error": "In our tests on 44 magnetic insulators of 3d metals, HSE06 missed the measured gap, mostly an edge of absorption, by 0.7 eV on average, and was usually too wide."}, "notes": ["The least direct gap is taken within one spin.", "That is with the moments along c, and is only an estimate, since a magnet's band edges may be other states in the two methods.", "Coordinates of k are in the reciprocal axes of the conventional cell.", "The remaining notes are on the crystal's structure and ground state.", "r²SCAN+U can choose the wrong magnetic order, or give one to a crystal that really has none."], "caution": "The crystal's structure or ground state is in some doubt; see the notes after the results.", "values": {"band_gap_eV": 2.41, "gap_type": "indirect", "valence_top_at": "zone-boundary point k = (0, 0, 0.5)", "conduction_bottom_at": "zone-boundary point k = (0, 1, 0)", "least_direct_gap_eV": 2.57, "least_direct_gap_at": "zone-boundary point k = (0, 1, 0)", "band_gap_with_spin_orbit_eV": 2.38, "sizes_of_the_largest_moments_within_atomic_spheres_μB": {"Cr": 1.65}}, "structure": {"cell": {"a": 5.482, "b": 9.162, "c": 5.719, "beta": 91.41}, "sites": [["Ba", "2a", 0, 0, 0], ["Cr", "2b", 0, 0.6771, 0.5], ["U", "2b", 0, 0.3352, 0.5], ["O", "4c", 0.1191, 0.509, 0.6908], ["O", "4c", 0.1675, 0.8021, 0.6935], ["O", "4c", 0.2004, 0.1876, 0.689]], "relaxed_in": "r²SCAN+U (U = 1 eV on Cr and 1 eV on uranium)", "starting_structure": "a calculated one from the Alexandria database"}, "ground_state": {"method": "r²SCAN+U", "program": "dft", "energy_above_hull_meV_per_atom": 113, "band_gap_eV": 0.81, "band_gap_with_spin_orbit_eV": 0.78, "magnetic_order": "ferromagnetic", "kind_of_order_is_decided_in_this_method": false}, "notes_on_the_results": {"notes": ["Both edges belong to the majority spin.", "The gap with spin–orbit coupling is HSE06's, less the 0.03 eV that the coupling takes from the gap in r²SCAN+U on this structure.", "The remaining notes are on the crystal's structure and ground state.", "The magnetic order is undecided, since the lowest states are too close to rank with confidence."]}, "run_times": {"this_property": ["HSE06 single point with band energies (9 atoms, 48 k-points, bands at 4 k-points, spin-polarised): 1.7 min on 16 vCPUs (Intel Xeon)."]}}